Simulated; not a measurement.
{"formula": "SmAlO3", "space_group": "Pnma", "property": "relaxed structure and ground state", "method": {"name": "LAK", "program": "VASP 6.6.1", "in_general": "The crystal is relaxed with density functional theory in VASP, a plane-wave PAW code, using LAK, a meta-GGA functional, with spin. DFT starts from a learned potential's guess (PET-MAD or PET-OMat) where that lies near the starting structure, and from the starting structure too where the guess goes far. A few collinear magnetic orders are tried wherever a moment survives, and the relaxation keeps the starting symmetry unless such an order lowers it. All this is at 0 K, for perfectly ordered crystals, without zero-point energy, spin–orbit coupling, a Hubbard U or long-range dispersion forces. VASP gives the energies, forces and stresses, and our own optimiser moves the atoms and the cell, with the stress corrected for the finite cutoff.", "caveats": ["Holding 4f in the core can leave false steps in formation energy against La and Lu, which keep it in the valence. We haven't measured them in LAK. A frozen 4f shell overstates the lanthanides' contraction. In our r²SCAN tests against measured cells, insulators' volumes were typically 2% too large with Pr or Nd and 1 to 2% too small with Dy to Tm, against 0.5% too large with Y, La or Lu.", "Our PAW files hold the 4f electrons of Sm in the core, as those of a trivalent ion, so its 4f moments and levels are left out unless a method treats that shell by name."]}, "notes": ["Sm is calculated as trivalent, with its 4f electrons held in the core, so their moment and levels are left out.", "Holding 4f in the core can leave false steps in formation energy against La and Lu, which keep it in the valence. We haven't measured them in LAK. A frozen 4f shell overstates the lanthanides' contraction. In our r²SCAN tests against measured cells, insulators' volumes were typically 2% too large with Pr or Nd and 1 to 2% too small with Dy to Tm, against 0.5% too large with Y, La or Lu."], "values": {"volume_Å3_per_atom": 10.65, "density_g_per_cm3": 7.03, "formation_energy_eV_per_atom": -3.553, "band_gap_eV": 5.19, "least_direct_gap_eV": 5.23, "magnetic_order_without_4f_moments": "none"}, "structure": {"cell": {"a": 5.322, "b": 7.523, "c": 5.319}, "sites": [["Sm", "4c", 0.0263, 0.25, 0.4935], ["Al", "4a", 0, 0, 0], ["O", "4c", 0.4903, 0.25, 0.5668], ["O", "8d", 0.2242, 0.5356, 0.7249]], "relaxed_in": "LAK", "starting_structure": "a measured one from the Crystallography Open Database", "before_relaxation": {"space_group": "Pnma", "cell": {"a": 5.29, "b": 7.474, "c": 5.291}, "sites": [["Sm", "4c", 0.024, 0.25, 0.495], ["Al", "4a", 0, 0, 0], ["O", "4c", 0.4903, 0.25, 0.5644], ["O", "8d", 0.223, 0.5335, 0.7234]]}}, "measured": ["Measured at an unlisted temperature: a = 5.290 Å, b = 7.474 Å and c = 5.291 Å (Marezio et al., Journal of Solid State Chemistry 4, 11, 1972; COD 1524853). The relaxed volume is 1.8% larger. In the measured cell, the relaxed fractional coordinates put every atom within 0.02 Å of its measured place."], "notes_on_the_results": {"notes": ["Relaxed SmAlO₃: space group Pnma, 20 atoms in the primitive cell, 10.65 Å³ per atom, 7.03 g/cm³", "Neighbours: Sm has 9 O at 2.35 to 2.88 Å [3 more O at 2.99 to 3.07 Å]. Al has 6 O at 1.91 Å [AlO₆ octahedron]. O1 has 2 Al at 1.91 Å (158° apart) and 3 Sm (1 at 2.35, 1 at 2.50 and 1 at 2.88 Å). O2 has 2 Al at 1.91 Å (160° apart) and 3 Sm (1 at 2.39, 1 at 2.53 and 1 at 2.69 Å). The shortest Sm–Al distance is 3.15 Å, Sm–Sm 3.71 Å and Al–Al 3.76 Å.", "Formation energy: −3.553 eV per atom, from rhombohedral Sm (space group R-3m, with weak antiferromagnetic 5d moments in LAK), fcc Al (space group Fm-3m) and O₂ molecules.", "Magnetism: no moments survive from a start with parallel spins. Sm's 4f moment is left out, since its 4f electrons are held in the core.", "Band gap (LAK): 5.19 eV, indirect, from the zone-boundary point k = (0.5, 0, 0.5) to Γ. The least direct gap is 5.23 eV, at Γ. Here k is in the reciprocal axes of the conventional cell."]}, "run_times": {"this_calculation": ["The learned potential PET-OMat, first guess at the structure, which DFT may not use (20 atoms): 14 s on 4 vCPUs (AMD EPYC).", "VASP, LAK single point, 2 runs (20 atoms): 4.4 min (24 k-points, spin-polarised, light settings) and 6.8 min (96 k-points) on 4 vCPUs (AMD EPYC).", "The learned potential PET-OMat, finite-difference Hessian to precondition DFT's relaxation (20 atoms): 11 s on 4 vCPUs (Intel Xeon).", "VASP, LAK relaxation (20 atoms, 24 k-points, 4 steps): 4.2 min on 16 vCPUs (Intel Xeon).", "VASP, LAK single point with band energies (20 atoms, 54 k-points, bands at 87 k-points): 4.3 min on 16 vCPUs (AMD EPYC).", "Together these used 3.0 vCPU-hours."]}}